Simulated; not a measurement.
{"formula": "Pd3GeSe", "space_group": "Pmc2_1", "property": "band gap", "method": {"name": "HSE06, without phonons or spin–orbit coupling", "program": "dft", "known_error": "In our tests HSE06 closed several narrow gaps, of up to 0.3 eV, and an optical one of 0.75 eV. A zero can also be false where the real crystal has a lower symmetry."}, "notes": ["The calculation keeps the crystal's symmetry, so it could miss a gap that needs orbitals or charges to order, or atoms to pair."], "structure": {"cell": {"a": 3.953, "b": 7.393, "c": 6.238}, "sites": [["Pd", "2a", 0, 0.0814, 0], ["Pd", "2a", 0, 0.3016, 0.3843], ["Pd", "2b", 0.5, 0.1761, 0.6672], ["Ge", "2b", 0.5, 0.1428, 0.2537], ["Se", "2a", 0, 0.3701, 0.7786]], "relaxed_in": "r²SCAN", "starting_structure": "a calculated one from the Alexandria database"}, "values": {"band_gap_eV": 0.0}, "ground_state": {"method": "r²SCAN", "program": "dft", "energy_above_hull_meV_per_atom": 120, "band_gap_eV": 0.0, "magnetic_order": "none"}, "run_times": {"this_property": ["HSE06 single point with band energies (10 atoms, 108 k-points, bands at 13 k-points): 81 s on 16 vCPUs (Intel Xeon).", "HSE06 single point (10 atoms, 108 k-points): 74 s on 16 vCPUs (Intel Xeon).", "Together these used 41 vCPU-minutes."]}}